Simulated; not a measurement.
{"formula": "Ba2ZrTaS6", "space_group": "P2_1/c", "property": "Seebeck coefficient against doping and temperature", "of": {"carriers": "holes"}, "method": {"name": "Boltzmann equation at a constant relaxation time, on HSE06's bands with spin–orbit coupling, as our own script fitted them to its levels and r²SCAN's", "program": "The DFT code and BoltzTraP2 26.3.1", "known_error": "In our tests on five undoped semimetals at 300 K, it had the wrong sign in two, and missed the measured coefficients by 8 to 79 μV/K, while it gave another, Fe₂VAl, a false gap of about 1 eV. In later tests with the DFT code on ScAs and WSi₂, whose bands overlap by over 1 eV, it had the right signs, and missed their small coefficients by up to 7 μV/K. Our only test on a doped crystal whose bands overlap by over 0.1 eV in r²SCAN was Cu₃SbSe₄, which is really a semiconductor, and there it missed measured coefficients by up to 370 μV/K. Our checks add no k-points between the lines that a note describes, so a value can occasionally be off by several times what they show, above all where many bands cross near an edge, as in a supercell."}, "notes": ["Each mass is that of one parabolic band with as many holes and the same conductivity or Seebeck coefficient. Those are of the holes alone, and count the undoped crystal's own among them. The Seebeck mass is null where no such band was found.", "The values without an axis are for grains of all orientations side by side. In so low a symmetry the axes are the conductivity's principal ones, which are found anew at each doping and temperature.", "While one sign of carrier conducts, the coefficient depends on how the relaxation time changes with energy, and not on its length. The second set of values has scattering in proportion to the density of states, which in doped crystals missed measurements by more, nearly always falling short, and sometimes had the wrong sign. Among undoped semimetals it had the measured sign in CoSi, NbP, NbAs, TaAs and ScAs, but on r²SCAN's bands not in Fe₂VAl.", "Doping only moves the Fermi level in the static crystal's bands, which is crude at 10²¹ per cm³. Phonon drag and polarons are left out, and whether the crystal can be so doped or so heated isn't calculated."], "caution": "Some of these results are doubtful; see the notes after them.", "values": {"net_doping_per_cm3": [1e+18, 1e+19, 1e+20, 1e+21], "seebeck_coefficient_microvolt_per_K": {"300 K": [-9, -9, -9, -11], "600 K": [-17, -17, -18, -23], "900 K": [-26, -26, -27, -34]}, "seebeck_coefficient_with_scattering_by_density_of_states_microvolt_per_K": {"300 K": [-2, -2, -3, -5], "600 K": [-6, -6, -6, -11], "900 K": [-9, -9, -10, -17]}, "seebeck_coefficient_by_axis_microvolt_per_K": {"best conducting": {"300 K": [-8, -8, -8, -11], "600 K": [-16, -16, -17, -22], "900 K": [-25, -25, -25, -33]}, "second": {"300 K": [-9, -9, -9, -12], "600 K": [-18, -18, -18, -23], "900 K": [-26, -26, -27, -35]}, "third": {"300 K": [-9, -9, -9, -11], "600 K": [-18, -18, -18, -23], "900 K": [-27, -27, -27, -35]}}, "conductivity_over_relaxation_time_1e18_per_ohm_m_s": {"300 K": [220, 220, 210, 180], "600 K": [220, 210, 210, 180], "900 K": [210, 210, 210, 180]}, "conductivity_over_relaxation_time_by_axis_1e18_per_ohm_m_s": {"best conducting": {"300 K": [220, 220, 220, 190], "600 K": [220, 220, 220, 190], "900 K": [220, 220, 220, 190]}, "second": {"300 K": [220, 220, 210, 180], "600 K": [220, 220, 210, 180], "900 K": [210, 210, 210, 180]}, "third": {"300 K": [210, 210, 200, 180], "600 K": [210, 210, 200, 170], "900 K": [200, 200, 200, 170]}}, "undoped_seebeck_coefficient_microvolt_per_K": {"300 K": -9, "600 K": -17, "900 K": -26}, "undoped_seebeck_coefficient_with_scattering_by_density_of_states_microvolt_per_K": {"300 K": -2, "600 K": -6, "900 K": -9}, "undoped_seebeck_coefficient_by_axis_microvolt_per_K": {"best conducting": {"300 K": -8, "600 K": -16, "900 K": -25}, "second": {"300 K": -9, "600 K": -18, "900 K": -26}, "third": {"300 K": -9, "600 K": -18, "900 K": -27}}, "undoped_conductivity_over_relaxation_time_1e18_per_ohm_m_s": {"300 K": 220, "600 K": 220, "900 K": 210}, "undoped_conductivity_over_relaxation_time_by_axis_1e18_per_ohm_m_s": {"best conducting": {"300 K": 220, "600 K": 220, "900 K": 220}, "second": {"300 K": 220, "600 K": 220, "900 K": 210}, "third": {"300 K": 210, "600 K": 210, "900 K": 200}}, "undoped_carriers_of_each_sign_per_cm3": {"300 K": 1.8e+21, "600 K": 1.8e+21, "900 K": 1.8e+21}, "fermi_level_below_the_valence_band_top_eV": {"300 K": [0.68, 0.68, 0.69, 0.81], "600 K": [0.68, 0.68, 0.7, 0.81], "900 K": [0.69, 0.69, 0.7, 0.82]}, "conductivity_mass_in_electron_masses": {"300 K": [0.58, 0.58, 0.59, 0.73], "600 K": [0.59, 0.59, 0.6, 0.74], "900 K": [0.61, 0.61, 0.62, 0.77]}, "seebeck_mass_in_electron_masses": {"300 K": [null, null, null, null], "600 K": [null, null, null, null], "900 K": [null, null, null, null]}, "overlap_of_these_bands_eV": 1.41}, "structure": {"cell": {"a": 6.974, "b": 6.978, "c": 12.076, "beta": 125.22}, "sites": [["Ba", "4e", 0.2558, 0.0298, 0.7501], ["Zr", "2a", 0, 0, 0], ["Ta", "2d", 0.5, 0, 0.5], ["S", "4e", 0.2081, 0.0009, 0.2549], ["S", "4e", 0.252, 0.7176, 0.0245], ["S", "4e", 0.3069, 0.2269, 0.0241]], "relaxed_in": "r²SCAN", "starting_structure": "a calculated one from the Open Quantum Materials Database"}, "ground_state": {"method": "r²SCAN", "program": "dft", "energy_above_hull_meV_per_atom": 38, "magnetic_order": "none"}, "notes_on_the_results": {"notes": ["The bands are r²SCAN's, corrected by a fit to HSE06's own levels at 35 k-points. Near the edges the fit misses a point that is left out of it by about 5 meV, on average.", "The bands have an overlap of 1.41 eV, against an overlap of 1.26 eV in r²SCAN with spin–orbit coupling. A narrow gap or an overlap can change much with the method, and these results with it. HSE06 was made self-consistent on a thin k-mesh, which can widen a narrow gap by about 0.05 eV.", "Within 0.3 eV of their top, the valence bands have maxima at the zone-boundary point k = (0, 0.5, 0.5) (one valley), at the zone-boundary point k = (0.5, 0, 0) (one valley, 0.03 eV lower) and at the zone-boundary point k = (0.5, 0, −0.5) (one valley, 0.15 eV lower). Here k is in the reciprocal axes of the conventional cell. Valleys with a barrier of under 15 meV between them count as one. Where two bands cross, the interpolation can make the crossing look like a valley.", "The sums count the calculated bands' states within 1.2 eV of the band edges, with BoltzTraP2's limit on the Fermi function's argument (fd._FD_XMAX) set to 60. For the second set, our script finds the mean squared velocity at each energy in bins of 0.005 meV, on up to eight randomly shifted k-meshes.", "BoltzTraP2 interpolated the bands from 3,157 k-points that symmetry leaves distinct, and misses further points in and around the overlap by about 3 meV. The crystal's lattice planes lie up to 9.9 Å apart, so each k-point near a band edge was put on a line of 12 across the zone, at right angles to those planes. As a check, the sums were repeated with lines of half as many, and with a Fourier series that is smoother from one line to the next, and on a coarser mesh of the interpolated bands, each time with other random shifts. That changes the given tables of Seebeck coefficients and conductivities by 2% or less, with a coefficient's size taken as at least 86 μV/K and at most 500.", "If the real crystal has a gap, even HSE06 may leave it too narrow or closed, since the structure was relaxed without one, which can move the bonds that set it.", "The undoped crystal's own electrons and holes change the coefficient by 10 μV/K or more up to 10²¹ per cm³ at 300 K, up to 10²¹ at 600 K and up to 10²¹ at 900 K, and the second set's often at heavier doping and lower temperature too. Those values, of which some even have their sign reversed, hang on the overlap, and on giving electrons and holes the same relaxation time.", "The undoped values hang on the overlap, and the coefficient above all on the assumption that electrons and holes have the same relaxation time.", "No doping that was calculated gives the coefficient the carriers' own sign, so they have no power factor."]}, "run_times": {"this_property": ["r²SCAN+SOC single point with band energies, 13 runs (20 atoms, 120 k-points): from 52 s (bands at 5 k-points) to 2.8 min (bands at 87 k-points) on 16 vCPUs, summing to 21 min.", "Gaussian-process model of a hybrid's correction to the bands, 3 runs: 2 to 3 s each on 4 vCPUs (Intel Xeon), summing to 7 s.", "HSE06+SOC single point with band energies, 2 runs (20 atoms, 8 k-points, light settings): 2.0 min (bands at 12 k-points) and 2.7 min (bands at 18 k-points) on 32 vCPUs (Intel Xeon).", "r²SCAN+SOC single point with band energies, 28 runs (20 atoms, 120 k-points): from 1.8 min to 14 min (both of those: bands at 87 k-points) on 16 vCPUs (Intel Xeon), summing to 1.9 h.", "BoltzTraP2, band interpolation and Boltzmann transport, 2 runs (20 atoms, 19 bands, 3,157 irreducible k-points): 2.9 min each on 16 vCPUs.", "BoltzTraP2, band interpolation and Boltzmann transport, 2 runs (20 atoms, 19 bands): 65 s (3,157 irreducible k-points) and 1.7 min (2,341 irreducible k-points) on 4 vCPUs (AMD EPYC).", "BoltzTraP2, band interpolation and search for valleys (20 atoms, 19 bands, 733 irreducible k-points): 18 s on 4 vCPUs (AMD EPYC).", "Together these used 40 vCPU-hours."]}}